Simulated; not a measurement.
{"formula": "CaCoTeO6", "space_group": "C2", "property": "infrared spectrum", "method": {"name": "r²SCAN+U (U = 2.3 eV on Co), from the harmonic vibrations at Γ and the Born charges, with those charges from Berry phases, and with the electronic permittivity in HSE06", "program": "dft", "known_error": "In our tests of r²SCAN on 200 measured infrared and Raman lines of 41 crystals, half of the frequencies were within 1.6% and nine in ten within 7%, soft ones worst, but no intensity was compared with a measurement; none of those tests was on a magnet."}, "notes": ["In our tests HSE06's electronic permittivity was 5% below the measured one in MnO, and 7 to 25% below PBEsol+U's in four oxides.", "By symmetry, the optical modes are 11A + 13B, seen in both Raman and infrared spectra.", "Only a few kinds of bond are examined in naming a mode's motion, so it may also stretch others.", "The lines are at their harmonic, transverse frequencies. Stability away from Γ wasn't calculated. Intensities are areas, averaged over directions and for a mole of the formula as it's written. A relative one has the largest as 100. Brackets give the direction of the field that is absorbed. Only the main shares of the kinetic energy are given.", "The values leave out spin–orbit coupling.", "The remaining notes are on the crystal's structure and ground state.", "The crystal's structure is within 0.1 Å of space group P312.", "In our tests on oxides, the gap in r²SCAN with a U missed measured ones by 0.5 eV on average, and was about as often too wide as too narrow.", "r²SCAN+U can choose the wrong magnetic order, or give one to a crystal that really has none.", "With a U, an order of the d orbitals can distort a crystal far more than it really does."], "caution": "The crystal's structure or ground state is in some doubt; see the notes after the results.", "values": {"infrared_active_lines": 24, "strongest_line_cm-1": 508, "its_intensity_km_per_mol": 1235, "total_intensity_km_per_mol": 5759, "highest_polar_longitudinal_frequency_cm-1": 744, "lines": [{"frequency_cm-1": 186, "symmetry": "B (⊥ b)", "relative_intensity": 10, "raman_active": true, "kinetic_energy": "Ca 38%, O 37%"}, {"frequency_cm-1": 189, "symmetry": "A (∥ b)", "relative_intensity": 14, "raman_active": true, "kinetic_energy": "Ca 86%"}, {"frequency_cm-1": 189, "symmetry": "B (⊥ b)", "relative_intensity": 11, "raman_active": true, "kinetic_energy": "Ca 76%"}, {"frequency_cm-1": 222, "symmetry": "B (⊥ b)", "relative_intensity": 16, "raman_active": true, "kinetic_energy": "Ca 31%, O 29%, Te 27%"}, {"frequency_cm-1": 235, "symmetry": "B (⊥ b)", "relative_intensity": 5, "raman_active": true, "kinetic_energy": "O 75%"}, {"frequency_cm-1": 240, "symmetry": "A (∥ b)", "relative_intensity": 3, "raman_active": true, "kinetic_energy": "O 94%"}, {"frequency_cm-1": 304, "symmetry": "B (⊥ b)", "relative_intensity": 11, "raman_active": true, "kinetic_energy": "O 63%, Ca 20%"}, {"frequency_cm-1": 321, "symmetry": "B (⊥ b)", "relative_intensity": 29, "raman_active": true, "kinetic_energy": "O 74%, Te 23%"}, {"frequency_cm-1": 330, "symmetry": "A (∥ b)", "relative_intensity": 0, "raman_active": true, "kinetic_energy": "O 99%"}, {"frequency_cm-1": 339, "symmetry": "A (∥ b)", "relative_intensity": 26, "raman_active": true, "kinetic_energy": "O 71%, Te 27%"}, {"frequency_cm-1": 384, "symmetry": "A (∥ b)", "relative_intensity": 0, "raman_active": true, "kinetic_energy": "Co 47%, O 38%"}, {"frequency_cm-1": 390, "symmetry": "B (⊥ b)", "relative_intensity": 5, "raman_active": true, "kinetic_energy": "Co 46%, O 33%, Te 21%"}, {"frequency_cm-1": 493, "symmetry": "B (⊥ b)", "relative_intensity": 80, "raman_active": true, "kinetic_energy": "O 76%, Co 23%", "motion": "stretches Co–O"}, {"frequency_cm-1": 508, "symmetry": "A (∥ b)", "relative_intensity": 100, "raman_active": true, "kinetic_energy": "O 80%, Co 20%", "motion": "stretches Co–O"}, {"frequency_cm-1": 521, "symmetry": "B (⊥ b)", "relative_intensity": 48, "raman_active": true, "kinetic_energy": "O 89%", "motion": "stretches Co–O"}, {"frequency_cm-1": 539, "symmetry": "A (∥ b)", "relative_intensity": 8, "raman_active": true, "kinetic_energy": "O 99%", "motion": "stretches Co–O"}, {"frequency_cm-1": 579, "symmetry": "B (⊥ b)", "relative_intensity": 4, "raman_active": true, "kinetic_energy": "O 91%", "motion": "stretches Co–O and Te–O"}, {"frequency_cm-1": 597, "symmetry": "A (∥ b)", "relative_intensity": 19, "raman_active": true, "kinetic_energy": "O 92%", "motion": "stretches Te–O"}, {"frequency_cm-1": 613, "symmetry": "B (⊥ b)", "relative_intensity": 2, "raman_active": true, "kinetic_energy": "O 96%", "motion": "stretches Te–O"}, {"frequency_cm-1": 625, "symmetry": "A (∥ b)", "relative_intensity": 12, "raman_active": true, "kinetic_energy": "O 98%", "motion": "stretches Co–O"}, {"frequency_cm-1": 659, "symmetry": "B (⊥ b)", "relative_intensity": 45, "raman_active": true, "kinetic_energy": "O 70%, Co 20%", "motion": "stretches Te–O and Co–O"}, {"frequency_cm-1": 700, "symmetry": "B (⊥ b)", "relative_intensity": 7, "raman_active": true, "kinetic_energy": "O 94%", "motion": "stretches Te–O"}, {"frequency_cm-1": 708, "symmetry": "A (∥ b)", "relative_intensity": 0, "raman_active": true, "kinetic_energy": "O 100%", "motion": "stretches Te–O"}, {"frequency_cm-1": 713, "symmetry": "A (∥ b)", "relative_intensity": 10, "raman_active": true, "kinetic_energy": "O 94%", "motion": "stretches Te–O"}]}, "structure": {"cell": {"a": 5.028, "b": 8.603, "c": 5.085, "beta": 90.57}, "sites": [["Ca", "2a", 0, 0, 0], ["Co", "2b", 0, 0.6699, 0.5], ["Te", "2b", 0, 0.331, 0.5], ["O", "4c", 0.129, 0.5019, 0.7071], ["O", "4c", 0.1795, 0.8087, 0.7086], ["O", "4c", 0.1908, 0.1835, 0.7113]], "relaxed_in": "r²SCAN+U (U = 2.3 eV on Co)", "starting_structure": "a guess, made by putting other elements into a structure that a learned potential had relaxed, and scaling its cell"}, "ground_state": {"method": "r²SCAN+U", "program": "dft", "energy_above_hull_meV_per_atom": 7, "magnetic_order": "ferromagnetic", "kind_of_order_is_decided_in_this_method": false}, "notes_on_the_results": {"notes": ["The Born charges, as means over directions and each element's atoms, are 2.81 for Ca, 2.80 for Co, 4.89 for Te and −1.75 for O. A line's dipole needn't follow from the mean Born charges, since their principal values run from 1.47 to 3.50 for Co, from 2.20 to 6.49 for Te and from −3.13 to −0.84 for O.", "The remaining notes are on the crystal's structure and ground state.", "The crystal's relaxation began in space group P312 with 9 atoms in the primitive cell, and didn't keep that symmetry.", "The magnetic order is undecided, since the lowest states are too close to rank with confidence.", "The gap depends on the order: in r²SCAN+U and on the same k-points, another state, with opposed spins and no net moment, has a gap that is 0.07 eV wider."]}, "run_times": {"this_property": ["r²SCAN+U finite-difference Γ-point phonons with their ground state (9 atoms, 128 k-points, spin-polarised): 2.0 min on 16 vCPUs (AMD EPYC).", "r²SCAN+U single point with Berry-phase polarisation (9 atoms, 6×6×6 k-mesh, spin-polarised): 16 s on 4 vCPUs (AMD EPYC).", "r²SCAN+U single point with Berry-phase polarisation, 27 runs (9 atoms, 6×6×6 k-mesh, spin-polarised): 9 to 21 s each on 16 vCPUs, summing to 7.0 min.", "HSE06 single point (9 atoms, 36 k-points, spin-polarised): 60 s on 16 vCPUs (Intel Xeon).", "HSE06 DFPT permittivity and Born charges with their ground state (9 atoms, 36 k-points, further k-points of its own for the field's response, spin-polarised): 1.9 min on 16 vCPUs (AMD EPYC).", "Together these used 3.2 vCPU-hours."]}}